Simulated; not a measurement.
{"formula": "NaMg2VF8", "space_group": "Cmmm", "property": "effective masses", "method": {"name": "r²SCAN+U without spin–orbit coupling or phonons, as the bare bands' conductivity masses, averaged over each edge's carriers at 300 K", "program": "The DFT code and BoltzTraP2 26.3.1"}, "notes": ["A carrier's mass is the harmonic mean over directions.", "The distance to the next band is the least at one k-point, among the states within 0.1 eV of the edge.", "A density-of-states mass is that of one band with both spins which would hold as many carriers.", "The moments are held in their order, which a real crystal may have lost at 300 K. Another order, even of nearly the same energy, can halve or double a heavy mass.", "Values are capped at 50 mₑ. A heavier mass is only rough, and the interpolation's noise can make it far too light.", "These masses can depend strongly on the U, and with the same U two codes differed by a quarter in one of our tests. Real carriers in such a crystal may hop as small polarons, which are left out.", "Coordinates of k are in the reciprocal axes of the conventional cell.", "The remaining notes are on the crystal's structure and ground state.", "In our tests on five chlorides and bromides, the gap in r²SCAN with a U was up to 1.5 eV too narrow. We have tested no fluoride, whose gap may be several eV too narrow.", "r²SCAN+U can choose the wrong magnetic order, or give one to a crystal that really has none."], "caution": "Some of these results are doubtful; see the notes after them.", "structure": {"cell": {"a": 6.656, "b": 6.729, "c": 6.264}, "sites": [["Na", "2a", 0, 0, 0], ["Mg", "4l", 0, 0.5, 0.2457], ["V", "2d", 0, 0, 0.5], ["F", "4i", 0, 0.3185, 0], ["F", "4j", 0, 0.3023, 0.5], ["F", "8o", 0.2023, 0, 0.283]], "relaxed_in": "r²SCAN+U (U = 1 eV on V)", "starting_structure": "a calculated one from the Alexandria database"}, "values": {"electron_mass_mₑ": "over 50", "electron_masses_by_direction_mₑ": {"along c": "over 50", "along a": "over 50", "along b": "over 50"}, "electron_density_of_states_mass_mₑ": 20, "effective_density_of_conduction_states_at_300_K_per_cm3": 2.3e+21, "conduction_bottom_at": "Γ", "distance_to_the_next_conduction_band_of_its_spin_eV": 1.9, "distance_to_the_conduction_bottom_of_the_other_spin_eV": 1.25, "hole_mass_mₑ": 37, "hole_masses_by_direction_mₑ": {"along b": 20, "along a": 33, "along c": "over 50"}, "hole_density_of_states_mass_mₑ": 15, "effective_density_of_valence_states_at_300_K_per_cm3": 1.4e+21, "valence_top_at": "zone-boundary point k = (0, 1, 0.5)", "distance_to_the_next_valence_band_of_its_spin_eV": 0.0, "distance_to_the_valence_top_of_the_other_spin_eV": 2.68}, "ground_state": {"method": "r²SCAN+U", "program": "dft", "energy_above_hull_meV_per_atom": 31, "magnetic_order": "ferromagnetic", "kind_of_order_is_decided_in_this_method": false}, "notes_on_the_results": {"notes": ["Electrons, whose edge lies at Γ: 56 mₑ along c, 140 along a and 790 along b, with a harmonic mean of 120. Their density-of-states mass, that of one band with both spins which would hold as many carriers as all their valleys do, is 20.5 mₑ. At the edge's own wavevector, the next band of its spin lies 2.09 eV higher. Among the states within 0.1 eV of the edge, that vertical distance falls to about 1.90 eV. The other spin's edge lies about 1.25 eV higher.", "Holes, whose edge lies at the zone-boundary point k = (0, 1, 0.5): 20.1 mₑ along b, 32.6 along a and 990 along c, with a harmonic mean of 36.9. Their density-of-states mass, that of one band with both spins which would hold as many carriers as all their valleys do, is 14.8 mₑ. At the edge's own wavevector, the next band of its spin lies 0.21 eV lower. Among the states within 0.1 eV of the edge, that vertical distance falls to zero. The other spin's edge lies about 2.68 eV lower.", "The gap of these bands, 1.83 eV, is well under HSE06's, 3.60, but HSE06 can overstate the gaps of such compounds, so either may be the nearer.", "The remaining notes are on the crystal's structure and ground state.", "The magnetic order is undecided, since the lowest states are too close to rank with confidence."], "on_the_method": {"known_error": "We have no test on magnets or on bands as narrow as its electrons' and holes', whose masses depend strongly on the functional and the U, and whose real carriers often hop as small polarons."}}, "run_times": {"this_property": ["r²SCAN+U single point with band energies, 4 runs (12 atoms, 256 k-points, spin-polarised): from 8 s (bands at 40 k-points) to 28 s (bands at 320 k-points) on 16 vCPUs (Intel Xeon), summing to 70 s.", "r²SCAN+U single point with band energies (12 atoms, 256 k-points, bands at 1 k-point, spin-polarised): 18 s on 4 vCPUs (Intel Xeon).", "BoltzTraP2, band interpolation and Boltzmann transport (12 atoms, 3 bands, 80 irreducible k-points): 4 s on 4 vCPUs (Intel Xeon).", "Together these used 20 vCPU-minutes."]}}